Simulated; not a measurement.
{"formula": "Ca17Mg11Al", "space_group": "Cm", "property": "Bader charges", "method": {"name": "r²SCAN, with Bader's analysis of the density", "program": "our DFT code", "known_error": "In our tests on over 100 crystals, our DFT code's and VASP's mean charges of an element differed by 0.01 e in the median, and by about 0.3 e at most, in perchlorates, where our DFT code's match a calculation with all the electrons."}, "notes": ["Sites are numbered by element in the order of the structure's list, and are given only where an element's atoms differ by 0.05 e or more.", "A Bader charge is not an oxidation state: in a salt it's usually smaller, and in an alloy it also counts how the atoms share the space.", "Our own script averages the atoms' charges, and gives any maximum of the density on a bond between two like atoms of a non-metal or metalloid to those atoms."], "caution": "Some of these results are doubtful; see the notes after them.", "structure": {"cell": {"a": 12.393, "b": 17.209, "c": 10.695, "beta": 122.99}, "sites": [["Ca", "2a", 0, 0, 0], ["Ca", "2a", 0.0091, 0, 0.4079], ["Ca", "2a", 0.309, 0, 0.0621], ["Ca", "2a", 0.3286, 0, 0.7248], ["Ca", "2a", 0.7096, 0, 0.3953], ["Ca", "4b", 0.1028, 0.205, 0.0339], ["Ca", "4b", 0.2651, 0.3704, 0.7074], ["Ca", "4b", 0.311, 0.2999, 0.4064], ["Ca", "4b", 0.3457, 0.3624, 0.0988], ["Ca", "4b", 0.4745, 0.1649, 0.2941], ["Ca", "4b", 0.4898, 0.1729, 0.7121], ["Mg", "2a", 0.4928, 0, 0.5204], ["Mg", "4b", 0.0685, 0.4101, 0.0547], ["Mg", "4b", 0.0466, 0.0918, 0.7223], ["Mg", "4b", 0.1431, 0.1841, 0.5399], ["Mg", "4b", 0.23, 0.0925, 0.35], ["Mg", "4b", 0.3053, 0.1876, 0.8915], ["Al", "2a", 0.6545, 0, 0.8607]], "relaxed_in": "r²SCAN", "starting_structure": "a calculated one from the Alexandria database"}, "values": {"mean_charges_e": null}, "ground_state": {"method": "r²SCAN", "program": "our DFT code", "energy_above_hull_meV_per_atom": 59, "magnetic_order": "ferrimagnetic"}, "notes_on_the_results": {"notes": ["A run for this analysis departs from the ground state's: a moment differs by 0.21 μB. So one of the two isn't converged, or they are in different states. For that reason its figures, which follow, don't count as the crystal's values.", "Bader charges, in e, as each element's mean: Ca +1.09, Mg −1.37 and Al −2.81.", "The density has maxima away from the nuclei, whose 0.64 electrons per formula unit belong to no atom.", "Where an element's atoms differ, their charges by site are: Ca1 +0.95, Ca2 +1.03, Ca3 +1.16, Ca4 +1.23, Ca5 +1.04, Ca6 +1.11, Ca7 +1.12, Ca8 +0.98, Ca9 +1.08, Ca10 +1.08, Ca11 +1.17, Mg1 −0.75, Mg2 −1.38, Mg3 −1.48, Mg4 −1.50, Mg5 −1.53 and Mg6 −1.26.", "The atoms' regions have mean volumes, in Å³, of: Ca 20.9, Mg 48.4 and Al 59.2.", "The remaining notes are on the crystal's structure and ground state.", "The crystal's relaxation moved far from the starting structure.", "DFT often gives a metal weak moments that the real one lacks, so this one's may not be real."]}, "run_times": {"this_property": ["Our DFT code, r²SCAN single point with Bader charges, 2 runs (29 atoms, 96 k-points, spin-polarised): 14 to 16 min each on 16 vCPUs (Intel Xeon)."]}}